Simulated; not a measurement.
{"formula": "Cu4O(AsO4)2", "space_group": "Pnma", "property": "Bader charges", "method": {"name": "r²SCAN+U (U = 3 eV on Cu), with Bader's analysis of the density", "program": "our DFT code", "known_error": "In our tests on over 100 crystals, our DFT code's and VASP's mean charges of an element differed by 0.01 e in the median, and by about 0.3 e at most, in perchlorates, where our DFT code's match a calculation with all the electrons."}, "notes": ["Sites are numbered by element in the order of the structure's list, and are given only where an element's atoms differ by 0.05 e or more.", "A Bader charge is not an oxidation state: in a salt it's usually smaller, and in an alloy it also counts how the atoms share the space.", "Our own script averages the atoms' charges, and gives any maximum of the density on a bond between two like atoms of a non-metal or metalloid to those atoms.", "The remaining notes are on the crystal's structure and ground state.", "In our tests on ten oxides and oxychlorides of divalent Cu, the gap in r²SCAN with a U missed measured ones by 0.4 eV on average, and was from 1.0 too narrow to 0.4 too wide.", "r²SCAN+U can choose the wrong magnetic order, or give one to a crystal that really has none."], "caution": "The crystal's structure or ground state is in some doubt; see the notes after the results.", "values": {"mean_charges_e": {"Cu": 1.28, "As": 2.85, "O": -1.2}, "charges_of_unlike_sites_e": {"Cu1": 1.32, "Cu2": 1.27, "Cu3": 1.26, "O1": -1.23, "O2": -1.2, "O3": -1.21, "O4": -1.13, "O5": -1.26, "O6": -1.19, "O7": -1.2}, "mean_basin_volumes_Å3": {"Cu": 10.8, "As": 7.7, "O": 13.9}}, "structure": {"cell": {"a": 8.265, "b": 6.382, "c": 13.923}, "sites": [["Cu", "4c", 0.0814, 0.25, 0.0847], ["Cu", "4c", 0.3646, 0.25, 0.9461], ["Cu", "8d", 0.1445, 0.0064, 0.6543], ["As", "4c", 0.1594, 0.25, 0.414], ["As", "4c", 0.4999, 0.25, 0.6572], ["O", "4c", 0.0979, 0.25, 0.5314], ["O", "4c", 0.1116, 0.25, 0.7395], ["O", "4c", 0.1305, 0.25, 0.9361], ["O", "4c", 0.3124, 0.25, 0.0872], ["O", "4c", 0.3571, 0.25, 0.4014], ["O", "8d", 0.0888, 0.0265, 0.3614], ["O", "8d", 0.1181, 0.5348, 0.1506]], "relaxed_in": "r²SCAN+U (U = 3 eV on Cu)", "starting_structure": "a measured one from the Crystallography Open Database"}, "ground_state": {"method": "r²SCAN+U", "program": "our DFT code", "energy_above_hull_meV_per_atom": 8, "magnetic_order": "antiferromagnetic"}, "notes_on_the_results": {"notes": ["The remaining notes are on the crystal's structure and ground state.", "In its magnetic order, a distortion shifts atoms by up to 0.02 Å, which is averaged out in the structure that is given."]}, "run_times": {"this_property": ["Our DFT code, r²SCAN+U single point with Bader charges (120 atoms, 32 k-points, spin-polarised): 6.9 min on 32 vCPUs (AMD EPYC)."]}}